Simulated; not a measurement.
{"formula": "HfIr2", "space_group": "C2/m", "property": "Mössbauer parameters", "of": {"nucleus": "193Ir"}, "method": {"name": "r²SCAN", "program": "dft", "known_error": "These runs use's own PAW data, which differ from the ground state's."}, "notes": ["Spin–orbit coupling is left out, which can move the gradients at and beside Hf and Ir. In our tests it moved some heavy elements' by next to nothing, and Bi's in Bi₂Se₃ by over half.", "Where the asymmetry is near 1, the signs and Vzz's axis say little."], "values": {"sites": {"Ir1": {"isomer_shift_mm_per_s": 0.68, "quadrupole_splitting_mm_per_s": 2.07, "Vzz_1e21_V_per_m2": 13.4, "asymmetry": 0.11, "Vzz_axis": "at 49° to its shortest bond (to Hf)"}, "Ir2": {"isomer_shift_mm_per_s": 0.58, "quadrupole_splitting_mm_per_s": -2.37, "Vzz_1e21_V_per_m2": -13.6, "asymmetry": 0.92, "Vzz_axis": "at 68° to its shortest bond (to Hf)"}, "Ir3": {"isomer_shift_mm_per_s": 0.51, "quadrupole_splitting_mm_per_s": 1.57, "Vzz_1e21_V_per_m2": 10.1, "asymmetry": 0.08, "Vzz_axis": "at 69° to its shortest bond (to Hf)"}}, "mean_isomer_shift_mm_per_s": 0.57}, "structure": {"cell": {"a": 8.858, "b": 4.049, "c": 5.564, "beta": 105.4}, "sites": [["Hf", "4i", 0.3544, 0, 0.1865], ["Ir", "2a", 0, 0, 0], ["Ir", "2c", 0, 0, 0.5], ["Ir", "4i", 0.3223, 0, 0.667]], "relaxed_in": "r²SCAN", "starting_structure": "a calculated one from the Alexandria database"}, "ground_state": {"method": "r²SCAN", "program": "dft", "energy_above_hull_meV_per_atom": 63, "magnetic_order": "none"}, "notes_on_the_results": {"notes": ["The parameters are for atoms at rest. Velocities are for the γ ray of 73 keV. The splitting has the sign of eQVzz, for the ground level's tabulated quadrupole moment Q of +751 mb (Stone, IAEA, INDC(NDS)-0833, 2021). A site's number counts its element's sites in the structure's order.", "By Löwdin's projections in the DFT code, Ir1's d orbitals hold 7.98 electrons, and dxy + dx²−y² − (dxz + dyz)/2 − dz² is −0.08, with z along the axis of Vzz; Ir2's d orbitals hold 7.91 electrons, and dxy + dx²−y² − (dxz + dyz)/2 − dz² is −0.09, with z along the axis of Vzz; Ir3's d orbitals hold 7.96 electrons, and dxy + dx²−y² − (dxz + dyz)/2 − dz² is −0.03, with z along the axis of Vzz. These counts move charge from anions to cations, so they compare only between sites with like neighbours, and to about 0.03 electron. A positive imbalance makes Vzz more positive, but uneven p orbitals, which aren't counted, often outweigh it.", "The isomer shift is against Ir metal, from the density at the nucleus by a straight line that is fitted to the measured shifts of 7 sites. So few sites make the known error itself unsure, and five of them are complex ions, which we calculated in salts of our own choice.", "The remaining notes are on the crystal's structure and ground state.", "The crystal lies 63 meV per atom above another structure of this formula, one from OQMD in space group I4_1/amd."]}, "run_times": {"this_property": ["r²SCAN single point with electric field gradients (6 atoms, 4,160 k-points): 1.7 min on 16 vCPUs (Intel Xeon).", "r²SCAN single point with electric field gradients on a coarser k-mesh as a check (6 atoms, 2,028 k-points): 95 s on 4 vCPUs (Intel Xeon).", "r²SCAN single point (6 atoms, 972 k-points): 32 s on 4 vCPUs (AMD EPYC).", "Together these used 35 vCPU-minutes."]}}